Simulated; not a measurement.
{"formula": "Rh2PdZn9", "space_group": "P4/mmm", "property": "relaxed structure and formation energy", "method": {"name": "r²SCAN", "program": "dft", "known_error": "On alloys and other crystals with few anions or none in our tests, it missed measured formation enthalpies by 0.05 eV per atom and volumes by 1.5% on average. Its competing phases and elements may have used any of our builds. Put on one zero, their energies agreed within 0.13 meV per atom in nine of ten, but about one magnetic run in fifty ended in another state."}, "notes": ["A learned potential took the relaxation's first steps, and DFT finished it. No distortion of lower symmetry was looked for, except any that an order of spins or orbitals brings, so the crystal may be unstable against one.", "The hull is built from a list of measured and predicted phases of these elements, in the same method. Most of those were relaxed by a learned potential and then loosely by DFT, which in a few left the potential's cell as it was.", "In our tests the cohesive energies of 22 transition metals missed by 0.4 eV per atom on average, and a compound carries its elements' errors in proportion.", "The states at the Fermi level are averaged over about 0.1 eV.", "A label such as Zn1 counts that element's sites, in the structure's order.", "The formation energy is relative to fcc Rh, fcc Pd (ferromagnetic in r²SCAN, unlike the real metal; the moments lower that metal by about 10 meV per Pd atom) and hcp Zn.", "Our list of phases has no other structure of this formula, so none was compared."], "structure": {"cell": {"a": 3.77, "c": 11.479}, "sites": [["Rh", "2g", 0, 0, 0.339], ["Pd", "1a", 0, 0, 0], ["Zn", "1c", 0.5, 0.5, 0], ["Zn", "2e", 0, 0.5, 0.5], ["Zn", "2h", 0.5, 0.5, 0.3318], ["Zn", "4i", 0, 0.5, 0.1701]], "relaxed_in": "r²SCAN", "before_relaxation": {"source": "a calculated one from the Alexandria database", "space_group": "P4/mmm", "cell": {"a": 3.82, "c": 11.623}, "sites": [["Rh", "2g", 0, 0, 0.338], ["Pd", "1a", 0, 0, 0], ["Zn", "1c", 0.5, 0.5, 0], ["Zn", "2e", 0, 0.5, 0.5], ["Zn", "2h", 0.5, 0.5, 0.3319], ["Zn", "4i", 0, 0.5, 0.1692]]}}, "values": {"formation_energy_eV_per_atom": -0.359, "energy_above_hull_meV_per_atom": 24, "cohesive_energy_eV_per_atom": 2.71, "band_gap_eV": 0.0, "states_at_fermi_level_per_eV_per_atom": 0.35, "unenhanced_sommerfeld_coefficient_mJ_per_K2_per_mol_of_atoms": 0.82, "density_g_per_cm3": 9.17, "volume_Å3_per_atom": 13.6, "magnetic_order": "none", "dimensions_of_bonding": 3, "is_polar": false, "nearest_neighbours_Å": {"Rh–Zn": 2.64, "Zn–Zn": 2.65, "Pd–Zn": 2.67}, "neighbours": {"Rh": "12 Zn (4 at 2.64, 4 at 2.67 and 4 at 2.70 Å) [cuboctahedron]", "Pd": "12 Zn (4 at 2.67 and 8 at 2.71 Å) [cuboctahedron]", "Zn1": "4 Pd at 2.67 Å and 8 Zn at 2.71 Å [cuboctahedron]", "Zn2": "4 Rh at 2.64 Å and 8 Zn (4 at 2.67 and 4 at 2.70 Å) [cuboctahedron]", "Zn3": "8 Zn (4 at 2.65 and 4 at 2.70 Å) and 4 Rh at 2.67 Å [cuboctahedron]", "Zn4": "8 Zn (2 at 2.65, 4 at 2.67 and 2 at 2.71 Å), 2 Rh at 2.70 Å and 2 Pd at 2.71 Å [cuboctahedron]"}, "shortest_distances_of_other_pairs_Å": {"Rh–Rh": 3.7, "Pd–Pd": 3.77, "Rh–Pd": 3.89}, "lowest_mixture_of_other_formulas": [{"formula": "RhZn3", "space_group": "I4/mmm", "share_of_atoms": 0.667, "formation_energy_eV_per_atom": -0.386, "structure_is_from": "Alexandria"}, {"formula": "PdZn3", "space_group": "I4/mmm", "share_of_atoms": 0.333, "formation_energy_eV_per_atom": -0.376, "structure_is_from": "the Materials Project"}], "energy_above_that_mixture_meV_per_atom": 24}, "notes_on_the_results": {"notes": ["No lower state came from starting with parallel or opposed spins."]}, "run_times": {"relaxation_and_ground_state": ["The learned potential PET-MAD, first guess at the structure, which DFT may not use (12 atoms): 14 s on 4 vCPUs (AMD EPYC).", "r²SCAN single point, 9 runs (12 atoms): from 10 s (196 k-points, light settings) to 26 s (196 k-points, spin-polarised, light settings) on 4 vCPUs (AMD EPYC), summing to 2.5 min.", "r²SCAN single point, 4 runs (24 atoms, spin-polarised, light settings): from 13 s (100 k-points) to 23 s (128 k-points) on 16 vCPUs (AMD EPYC), summing to 68 s.", "r²SCAN relaxation (12 atoms, 256 k-points, 6 steps): 12 s on 16 vCPUs (AMD EPYC).", "r²SCAN single point with band energies (12 atoms, 288 k-points, bands at 149 k-points): 9 s on 16 vCPUs (AMD EPYC).", "Together these used 34 vCPU-minutes."]}}